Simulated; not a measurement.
{"formula": "W2OF8", "space_group": "P1", "property": "effective masses", "method": {"name": "r²SCAN+U+rVV10 without spin–orbit coupling or phonons, as the bare bands' conductivity masses, averaged over each edge's carriers at 300 K", "program": "The DFT code and BoltzTraP2 26.3.1"}, "notes": ["A carrier's mass is the harmonic mean over directions.", "The distance to the next band is the least at one k-point, among the states within 0.1 eV of the edge.", "Spin–orbit coupling on its heavy atoms can change the masses markedly.", "The moments are held in their order, which a real crystal may have lost at 300 K. Another order, even of nearly the same energy, can halve or double a heavy mass.", "Values are capped at 50 mₑ. A heavier mass is only rough, and the interpolation's noise can make it far too light.", "These masses can depend strongly on the U, and with the same U two codes differed by a quarter in one of our tests. Real carriers in such a crystal may hop as small polarons, which are left out.", "The remaining notes are on the crystal's structure and ground state.", "The magnetic orders were compared without spin–orbit coupling, which is strong on W, and can change which is lowest.", "r²SCAN+U+rVV10 can choose the wrong magnetic order, or give one to a crystal that really has none.", "A U can give moments to a compound with one d electron that really has none, as it does the metal SrVO₃, and VO₂, whose ions really pair.", "With a U, an order of the d orbitals can distort a crystal far more than it really does."], "caution": "Some of these results are doubtful; see the notes after them.", "values": {"electron_mass_mₑ": 6.9, "electron_masses_by_direction_mₑ": {"at 15° from c": 3.4, "at 15° from the normal to the bc plane": 9.7, "at 13° from b": 26}, "electron_density_of_states_mass_mₑ": 6.7, "effective_density_of_conduction_states_at_300_K_per_cm3": 4.4e+20, "distance_to_the_next_conduction_band_of_its_spin_eV": 0.02, "hole_mass_mₑ": 7.1, "hole_masses_by_direction_mₑ": {"at 5° from c": 2.9, "at 10° from b": 13, "normal to the bc plane": "over 50"}, "hole_density_of_states_mass_mₑ": 11, "effective_density_of_valence_states_at_300_K_per_cm3": 9.1e+20, "distance_to_the_next_valence_band_of_its_spin_eV": 0.05}, "structure": {"cell": {"a": 4.843, "b": 4.854, "c": 6.525, "alpha": 85.09, "beta": 75.59, "gamma": 78.18}, "sites": [["W", "1a", 0, 0, 0], ["W", "1a", 0.113, 0.2393, 0.4952], ["O", "1a", 0.0647, 0.1158, 0.246], ["F", "1a", 0.1458, 0.3239, 0.7977], ["F", "1a", 0.2619, 0.5498, 0.3574], ["F", "1a", 0.3735, 0.8125, 0.9046], ["F", "1a", 0.4723, 0.0183, 0.4853], ["F", "1a", 0.6403, 0.2225, 0.0102], ["F", "1a", 0.7435, 0.4374, 0.5867], ["F", "1a", 0.8294, 0.7021, 0.1372], ["F", "1a", 0.9657, 0.9174, 0.6973]], "relaxed_in": "r²SCAN+U+rVV10 (U = 3 eV on W)", "starting_structure": "a calculated one from the Alexandria database"}, "ground_state": {"method": "r²SCAN+U+rVV10", "program": "dft", "energy_above_hull_meV_per_atom": 36, "magnetic_order": "antiferromagnetic"}, "notes_on_the_results": {"notes": ["Holes: 2.88 mₑ at 5° from c, 13.2 at 10° from b and 1600 normal to the bc plane, with a harmonic mean of 7.09. Their density-of-states mass, with all bands and valleys, is 10.9 mₑ. At the edge's own wavevector, the next band of its spin lies 0.14 eV lower. Among the states within 0.1 eV of the edge, that vertical distance falls to about 0.05 eV.", "The magnetic cell is twice as large as the crystal's primitive cell. That folds the bands, so the next band can be the same one, brought from another wavevector.", "The remaining notes are on the crystal's structure and ground state.", "The crystal's relaxation began in space group Cm with 11 atoms in the primitive cell, and didn't keep that symmetry.", "The gap in r²SCAN+U+rVV10 may be too narrow, but a U on Mo or W can also open a gap in a crystal that is really a metal.", "A U works against bonds between atoms of Mo or W, and favours moments in their place: in our tests with r²SCAN, it removed the pairs of MoO₂'s measured structure, and took the real La₂Mo₂O₇ from 9 to 67 meV per atom above the hull. Here such atoms have moments and lie near enough to bond, so those moments, the structure and any gap may be false, and the crystal may seem more stable than it is."], "on_the_method": {"known_error": "We have no test on magnets or on bands as narrow as its electrons' and holes', whose masses depend strongly on the functional and the U, and whose real carriers often hop as small polarons."}}, "run_times": {"this_property": ["r²SCAN+U+rVV10 single point with band energies, 4 runs (22 atoms, 144 k-points, spin-polarised): from 79 s (bands at 99 k-points) to 2.1 min (bands at 320 k-points) on 16 vCPUs (AMD EPYC), summing to 7.1 min.", "BoltzTraP2, band interpolation and Boltzmann transport (22 atoms, 10 bands, 354 irreducible k-points): 5 s on 4 vCPUs (AMD EPYC).", "Together these used 1.9 vCPU-hours."]}}